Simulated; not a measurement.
{"formula": "CrMnCo2", "space_group": "P4/mmm", "property": "optical response and colour of a metal", "method": {"name": "r²SCAN", "program": "dft", "known_error": "In our tests on 21 metals, its reflectance near 633 nm missed the measured one by 4 percentage points in the median, but by 19 to 28 in copper, TiN and AuAl₂, and in an earlier test by 38 in VN."}, "notes": ["The spectrum is that of independent particles, without local fields or spin–orbit coupling. The free electrons' damping isn't calculated, but taken as 0.1 eV. The transitions between bands are smeared by 0.1 eV, and their lifetimes, which would smooth peaks and dips, are left out.", "A reflectance is a flat surface's at normal incidence, and the colour is that of its mirror reflection in daylight. They and ε are means over polarisations. The film is free-standing and has that mean ε, and the sunlight is AM1.5G. The sphere is far smaller than the wavelength, and a value for a range is a mean over photon energy. The dip is the lowest clear local minimum from 390 to 750 nm, and its place is only rough.", "These are the figures of the magnetic order that is given, and can change much with that order. The plasma energy and colour can be far off if the moments are false.", "The lowest plasmon is taken as the first energy at which ε₁ rises through zero with an ε₂ under 2, or under 5 if that zero is sharp. The strongest peak of energy loss can lie far higher. Over 8 eV ε₁ often grazes zero, so the plasmon can be many eV wide, and another zero could have counted. Its energy hasn't been tested against measurement.", "The remaining notes are on the crystal's structure and ground state.", "r²SCAN puts the magnetic metals Cr, Fe and Co too low in energy beside many of their compounds, so one that has been made can seem unstable, most of all where that element is among its competing phases.", "r²SCAN can give a metal moments that are too large, or that the real one lacks, and can choose the wrong order."], "caution": "The crystal's structure or ground state is in some doubt; see the notes after the results.", "structure": {"cell": {"a": 4.012, "c": 2.843}, "sites": [["Cr", "1a", 0, 0, 0], ["Mn", "1c", 0.5, 0.5, 0], ["Co", "2e", 0, 0.5, 0.5]], "relaxed_in": "r²SCAN", "starting_structure": "a calculated one from the Alexandria database"}, "values": {"unscreened_plasma_energy_of_free_electrons_eV": 3.73, "least_unscreened_plasma_energy_over_polarisations_eV": 3.66, "polarisation_of_plasmon_and_onset": "none, as they are those of the mean ε", "lowest_plasmon_eV": 15.85, "interband_onset_eV": null, "reflectance_percent": {"450 nm": 57, "550 nm": 54, "633 nm": 49, "650 nm": 49}, "permittivity_at_633_nm": {"ε1": 8.9, "ε2": 20}, "dip_in_reflectance": {"wavelength_nm": 630, "reflectance_percent": 49}, "interband_ε2": {"0.5 eV": 98, "0.75 eV": 61, "1 eV": 30, "1.25 eV": 22, "1.5 eV": 21, "2 eV": 20, "3 eV": 27, "5 eV": 5.6}, "colour_CIELAB": {"L*": 78, "a*": -3, "b*": -4, "C*": 5}, "sunlight_absorbed_by_an_opaque_piece_percent": 41, "daylight_through_a_10_nm_film_percent": 17, "width_of_hyperbolic_range_eV": 0.0, "absorption_of_a_small_sphere_in_water_um2_per_um3": {"400 to 700 nm": 8.8, "700 to 1350 nm": 5.4}, "mean_interband_ε2_from_800_to_2500_nm": 42}, "ground_state": {"method": "r²SCAN", "program": "dft", "energy_above_hull_meV_per_atom": 169, "magnetic_order": "ferromagnetic"}, "notes_on_the_results": {"notes": ["The free electrons' plasma energy is 3.73 eV (3.8 across c and 3.7 along c). The mean ε₁ first rises through zero at 1.33 eV, but with an ε₂ of 22 that is too damped to count as a plasmon. The lowest zero that is sharp, or has little loss, is the plasmon at 15.85 eV.", "Up to 8 eV, the mean ε₂ of the transitions between bands has a local peak of 29 at 2.4 eV. It is already over 1 at 0.3 eV, the lowest energy that is looked at, so no onset is given. A clear window, in which it stays under 1 just above the plasmon, is looked for only where the plasmon lies under 5 eV.", "The absorption of a small sphere of it in water has no strong, clear peak between 0.5 and 5 eV, but rises to 60 μm² per μm³ by 5 eV. The sphere's plasmon needs ε₁ near −3.5 and a small ε₂.", "From 2.91 eV to 3.08 eV, ε₁ is negative for one polarisation and positive for another, and that is the widest of several such stretches. But to count as hyperbolic it has to be larger in size than ε₂ in both, and no such range is 0.05 eV wide. Within that stretch it comes nearest at 2.96 eV, where ε is 1.4 + 26i across c and −1.8 + 30i along c.", "The remaining notes are on the crystal's structure and ground state.", "The crystal's relaxation moved far from the starting structure.", "The crystal's relaxation began in space group Cmmm with 4 atoms in the primitive cell, and ended within 0.03 Å of the higher symmetry of space group P4/mmm.", "Another structure of this formula, one from Alexandria in space group P4/mmm too, with much the same sites but 4% larger in volume, lies 28 meV per atom below the crystal."]}, "run_times": {"this_property": ["r²SCAN single point with independent-particle optics (4 atoms, 4,608 k-points, 2,304-point k-mesh for the optics, 74 bands, k·p interpolation between the k-points, spin-polarised): 3.8 min on 4 vCPUs (Intel Xeon)."]}}